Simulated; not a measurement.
{"formula": "MgAg5Sb", "space_group": "P4/mmm", "property": "electric field gradients and quadrupole couplings", "method": {"name": "r²SCAN", "program": "dft", "known_error": "In our tests on 74 crystals, 83 quadrupole couplings of various elements lay typically 10% from the measured ones, and within 25% four times in five, though small ones can be far off."}, "notes": ["The gradients are for atoms at rest. Vzz is the tensor's principal value of largest size. A coupling is the size of eQVzz/h, for the isotope's tabulated quadrupole moment Q (Stone, IAEA, INDC(NDS)-0833, 2021). A site's number counts its element's sites in the structure's order.", "Spin–orbit coupling is left out, which can move the gradients at and beside Sb. In our tests it moved some heavy elements' by next to nothing, and Bi's in Bi₂Se₃ by over half."], "caution": "Some of these results are doubtful; see the notes after them.", "structure": {"cell": {"a": 4.124, "c": 8.175}, "sites": [["Mg", "1a", 0, 0, 0], ["Ag", "1c", 0.5, 0.5, 0], ["Ag", "4i", 0, 0.5, 0.2519], ["Sb", "1d", 0.5, 0.5, 0.5]], "relaxed_in": "r²SCAN", "starting_structure": "a calculated one from the Alexandria database"}, "values": {"sites": {"Mg": {"Vzz_1e21_V_per_m2": -0.25, "asymmetry": 0.0, "isotope": "25Mg", "quadrupole_coupling_size_MHz": 1.22, "highest_NQR_line_MHz": 0.366}, "Ag1": {"Vzz_1e21_V_per_m2": -1.69, "asymmetry": 0.0}, "Ag2": {"Vzz_1e21_V_per_m2": -1.58, "asymmetry": 0.31}, "Sb": {"Vzz_1e21_V_per_m2": 7.69, "asymmetry": 0.0, "Vzz_axis": "along c", "isotope": "121Sb", "quadrupole_coupling_size_MHz": 101, "highest_NQR_line_MHz": 30.3}}}, "ground_state": {"method": "r²SCAN", "program": "dft", "energy_above_hull_meV_per_atom": 146, "magnetic_order": "none"}, "notes_on_the_results": {"notes": ["At Sb, a coarser mesh of k-points changes the gradient by 9%.", "By Löwdin's projections, Sb's p orbital along the axis of Vzz holds 1.25 electrons, and the two across it 1.30 each on average. These counts move charge from anions to cations, so they compare only between sites with like neighbours, and to about 0.03 electron. In our tests an imbalance of under 0.2 electron followed the gradient poorly.", "At Mg, Ag1 and Ag2, a coarser mesh of k-points may change the gradient by up to a quarter, or by 0.04 × 10²¹ V/m² where it is small."]}, "run_times": {"this_property": ["r²SCAN single point with electric field gradients (7 atoms, 2,744 k-points): 18 s on 16 vCPUs (Intel Xeon).", "r²SCAN single point with electric field gradients (7 atoms, 1,280 k-points): 42 s on 4 vCPUs (Intel Xeon).", "r²SCAN single point (7 atoms, 648 k-points): 39 s on 4 vCPUs (Intel Xeon).", "Together these used 10 vCPU-minutes."]}}